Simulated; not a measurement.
{"formula": "C14H13CoNO7", "space_group": "P-1", "property": "band gap and magnetic moments under pressure", "method": {"name": "r²SCAN+rVV10, from cells of slightly less and more volume with the shape and atoms relaxed, at 0 K", "program": "dft", "known_error": "In our tests of r²SCAN on nine mostly stiff crystals without moments, the gap's dE/d ln V was on average 1.0 eV from the measured one and its dE/dP 7 meV per GPa, though a soft crystal's error per GPa can be many times that, and those tests say nothing of a magnet's slopes."}, "notes": ["The remaining notes are on the crystal's structure and ground state.", "Without a U, the gap in r²SCAN+rVV10 of a compound with moments on an open d shell can be several times too narrow.", "r²SCAN+rVV10 can choose the wrong magnetic order, or give one to a crystal that really has none."], "caution": "The crystal's structure or ground state is in some doubt; see the notes after the results.", "values": {"gap_slope_with_pressure_meV_per_GPa": null, "gap_slope_with_log_volume_eV": null, "least_direct_gap_slope_with_log_volume_eV": null, "log_moment_slope_with_log_volume": null, "hydrostatic_bulk_modulus_GPa": null}, "structure": {"cell": {"a": 4.633, "b": 9.687, "c": 14.812, "alpha": 100.91, "beta": 92.53, "gamma": 95.93}, "sites": [["N", "2i", 0.1142, 0.2894, 0.2683], ["H", "2i", 0.0733, 0.1313, 0.5241], ["H", "2i", 0.0509, 0.4031, 0.6121], ["H", "2i", 0.2137, 0.9329, 0.4307], ["H", "2i", 0.1924, 0.9215, 0.885], ["H", "2i", 0.2592, 0.4968, 0.2643], ["H", "2i", 0.2521, 0.3664, 0.9033], ["H", "2i", 0.3152, 0.7332, 0.3206], ["H", "2i", 0.3519, 0.1365, 0.1994], ["H", "2i", 0.3839, 0.5753, 0.5454], ["H", "2i", 0.4199, 0.9357, 0.0428], ["H", "2i", 0.4688, 0.3925, 0.0632], ["H", "2i", 0.4988, 0.3146, 0.2032], ["H", "2i", 0.5125, 0.7324, 0.4105], ["Co", "2i", 0.2366, 0.1184, 0.6948], ["C", "2i", 0.0557, 0.8119, 0.695], ["C", "2i", 0.1145, 0.4302, 0.2975], ["C", "2i", 0.0557, 0.5163, 0.6343], ["C", "2i", 0.0958, 0.7876, 0.079], ["C", "2i", 0.1009, 0.8546, 0.9302], ["C", "2i", 0.1516, 0.2375, 0.0995], ["C", "2i", 0.1525, 0.3068, 0.951], ["C", "2i", 0.2244, 0.8092, 0.1754], ["C", "2i", 0.2248, 0.8649, 0.0182], ["C", "2i", 0.2723, 0.3208, 0.0403], ["C", "2i", 0.2449, 0.7569, 0.6262], ["C", "2i", 0.2382, 0.6124, 0.5976], ["C", "2i", 0.2994, 0.2415, 0.1926], ["C", "2i", 0.4564, 0.8505, 0.585], ["O", "2i", 0.0353, 0.8662, 0.4205], ["O", "2i", 0.0287, 0.9388, 0.7263], ["O", "2i", 0.0691, 0.7653, 0.2356], ["O", "2i", 0.3735, 0.2085, 0.4699], ["O", "2i", 0.4814, 0.8681, 0.1913], ["O", "2i", 0.4614, 0.984, 0.6061], ["O", "2i", 0.508, 0.7144, 0.3431]], "relaxed_in": "r²SCAN+rVV10", "starting_structure": "a measured one from the Crystallography Open Database"}, "ground_state": {"method": "r²SCAN+rVV10", "program": "dft", "energy_above_hull_meV_per_atom": 160, "band_gap_eV": 1.23, "magnetic_order": "ferromagnetic", "kind_of_order_is_decided_in_this_method": false}, "notes_on_the_results": {"notes": ["Under pressure the cell's shape doesn't follow smoothly, so the numbers that follow may be far off, and don't count as results. With 2% less and more volume (steps of 0.02 in ln V), and the shape and atoms relaxed, in the same magnetic order, the pressure changes by +0.38 and −0.32 GPa, which is a bulk modulus of 17.5 GPa. Each 1% of volume changes a by 0.12%, b by 0.86% and c by 0.30%, and the angles too. The r²SCAN+rVV10 gap changes by −8 meV when squeezed and by +13 meV when stretched, so dE/d ln V is 0.53 eV and dE/dP is −30.6 meV per GPa. The least direct gap changes by −5 meV when squeezed and by +7 meV when stretched, so its dE/d ln V is 0.30 eV and its dE/dP is −17.4 meV per GPa. The integral of the spin density's size, which is 0.09 μB per atom, changes by +0.04% when squeezed and by −0.04% when stretched, so d ln m/d ln V is −0.02. The net moment doesn't change.", "The remaining notes are on the crystal's structure and ground state.", "The magnetic order is undecided, since the lowest states are too close to rank with confidence."]}, "run_times": {"this_property": ["r²SCAN+rVV10 relaxation in a fixed cell, 11 runs (72 atoms, 72 k-points, spin-polarised): from 1.9 min (1 step) to 12 min (7 steps) on 16 vCPUs (Intel Xeon), summing to 88 min.", "r²SCAN+rVV10 single point with band energies, 3 runs (72 atoms, 72 k-points, bands at 63 k-points, spin-polarised): 2.9 to 3.9 min each on 16 vCPUs (Intel Xeon), summing to 11 min.", "Together these used 26 vCPU-hours."]}}